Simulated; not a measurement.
{"formula": "LaCo3", "space_group": "Pmmn", "property": "magnetic ground state among collinear orders", "method": {"name": "r²SCAN", "program": "dft", "known_error": "On metals of V to Ni other than oxides and halides in our tests, it told rightly whether a magnet has a net moment or is an antiferromagnet in 82 of 96, made strong magnets' net moments 14% too large on average, and gave moments to 13 of 22 that have no magnetic order. Its competing phases and elements may have used any of our builds. Put on one zero, their energies agreed within 0.13 meV per atom in nine of ten, but about one magnetic run in fifty ended in another state."}, "notes": ["The moments are spins alone, and a site's is that within a sphere whose radius is about 0.4 of its atom's shortest bond.", "A label such as Co1 counts that element's sites, in the structure's order.", "r²SCAN puts the magnetic metals Cr, Fe and Co too low in energy beside many of their compounds, so one that has been made can seem unstable, most of all where that element is among its competing phases.", "Plain r²SCAN's moments in the antiferromagnetic metals that we tested were about right where the measured ones are large, but 1 to 2 μB too high where those are about 2 μB or less. Plain r²SCAN also gives moments, small or large, to many metals that have no magnetic order."], "caution": "Some of these results are doubtful; see the notes after them.", "structure": {"origin_choice": 2, "cell": {"a": 4.068, "b": 6.403, "c": 5.54}, "sites": [["La", "2a", 0.25, 0.25, 0.1202], ["Co", "2b", 0.25, 0.75, 0.3666], ["Co", "4e", 0.25, 0.0644, 0.5913]], "relaxed_in": "r²SCAN", "starting_structure": "a calculated one from the Alexandria database"}, "values": {"magnetic_order": "antiferromagnetic", "kind_of_order_is_decided_in_this_method": true, "net_moment_μB_per_formula_unit": 0.0, "site_moments_μB": {"La": [0.06, -0.06], "Co1": [1.85, -1.85], "Co2": [1.78, -1.78]}, "list_of_orders": [{"order": "the ground state's order (spins opposed in none of the Co1–Co2 pairs at 2.36 Å, none of the Co2–Co2 pairs at 2.41 Å and all of the Co1–Co2 pairs at 4.77 Å)", "energy_meV_per_magnetic_atom": -16.3}, {"order": "parallel spins", "energy_meV_per_magnetic_atom": 0}, {"order": "spins opposed in 1/3 of the Co1–Co2 pairs at 2.36 Å, half of the Co2–Co2 pairs at 2.41 Å and all of the Co1–Co2 pairs at 4.77 Å", "energy_meV_per_magnetic_atom": 211}]}, "ground_state": {"method": "r²SCAN", "program": "dft", "energy_above_hull_meV_per_atom": 11}, "notes_on_the_results": {"notes": ["By their coarse meshes of k-points, the list's energies can be several meV off.", "The crystal lies 11 meV per atom above another structure of this formula, one from Alexandria in space group R-3m.", "Spins are parallel out to 4.71 Å, and opposed in all of the Co1–Co2 pairs at 4.74 Å and in all of the Co2–Co2 pairs at 5.03 Å. The spins form (001) layers 1.2 to 4.3 Å apart, two up and two down.", "This is the lowest state found from 27 collinear starts. The list's distances and energies, per Co, are from rougher runs with fewer k-points, on the structure relaxed from parallel spins. With the two compared states relaxed and with the full k-points, this state lies 16.1 meV per Co below parallel spins. The list leaves out further states, from +213 up."]}}